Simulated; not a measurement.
{"formula": "Zr5Pt3", "space_group": "P6_3/mcm", "property": "surface energy and work function", "of": {"face": "(1 0 -1 1)", "termination": "half a plane of ZrPt, with Zr at 0.36 Å beneath it as cut"}, "method": {"name": "r²SCAN on a slab", "program": "dft", "known_error": "In our r²SCAN tests, work functions were 0.2 eV too low on average and up to 0.7 (37 faces of 16 crystals), and five elements' mean surface energies within 21% of measurement; compounds' are untested."}, "notes": ["The surface stress is rough: in our test on one face of a metal, it went from 0.8 to 1.9 N/m with the mesh and the thickness.", "The cut leaves half of one plane on each side, and a face that ends in a whole plane can have very different values.", "The cut breaks 24.3 Zr–Pt (2.87 to 2.96 Å), 24.3 Zr–Zr (2.69 to 3.54 Å) and 4.0 Pt–Pt (3.19 Å) bonds per nm², for the two new faces together.", "The slab is bare and stoichiometric. A learned potential (PET-OMat) chose its cut and starting positions, from which r²SCAN relaxed it. A reconstruction may have been missed, and no other thickness was tried.", "The values leave out spin–orbit coupling."], "values": {"surface_energy_J_per_m2": 1.83, "work_function_eV": 3.66, "tensile_surface_stress_averaged_over_directions_N_per_m": 1.6, "outer_atoms_move_out_from_slab_middle_A": {"Pt": -0.3, "Zr": -0.4}}, "structure": {"cell": {"a": 8.274, "c": 5.371}, "sites": [["Zr", "4d", "1/3", "2/3", 0], ["Zr", "6g", 0.2468, 0, 0.25], ["Pt", "6g", 0.6039, 0, 0.25]], "relaxed_in": "r²SCAN", "starting_structure": "a calculated one from the Materials Project", "slab": {"atoms": 96, "thickness_A": 12.9, "surface_cell": {"a": 8.27, "b": 17.91, "gamma": 90.0}}}, "ground_state": {"method": "r²SCAN", "program": "dft", "energy_above_hull_meV_per_atom": 16, "magnetic_order": "none"}, "notes_on_the_results": {"notes": ["Another cut of this face gives 1.86 J/m², as the mean of its two sides."]}, "run_times": {"this_property": ["The learned potential PET-OMat, first guess at the structure, which DFT may not use (16 atoms): 7 s on 4 vCPUs (Intel Xeon).", "The learned potential PET-OMat, screening and relaxations of candidate slabs, 3 runs (at most 112 atoms): from 58 s (1 face) to 4.7 min (11 faces) on 16 vCPUs (AMD EPYC), summing to 7.8 min.", "r²SCAN relaxation in a fixed cell, 5 runs (cell with vacuum): from 44 s (32 atoms, 25 k-points, 6 steps) to 12 min (96 atoms, 15 k-points, 9 steps) on 16 vCPUs (AMD EPYC), summing to 18 min.", "r²SCAN single point, 10 runs: from 16 s (16 atoms, 637 k-points) to 4.9 min (96 atoms, 28 k-points, cell with vacuum) on 16 vCPUs (AMD EPYC), summing to 14 min.", "Together these used 11 vCPU-hours.", "These runs were for 5 cuts of its faces together."]}}